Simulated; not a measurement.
{"material": "amorphous Zn₀.₇Hf₀.₃O₁.₃ on 4H-SiC", "family": "amorphous insulators on GaN and silicon carbide", "design": {"channel": "4H-SiC", "host": "Zn", "guest": "Hf", "share": 0.3, "nitrogen": 0}, "what": "one cell of amorphous Zn₀.₇Hf₀.₃O₁.₃", "formula": "Hf16Zn37O69", "method": "Quenched from the melt with the learned potential PET-MAD, which also gave the vibrations, and relaxed with its cell in r²SCAN (our DFT code). The gap with vibrations is from one snapshot, so its difference from the gap at rest is noisy. A gap is at Γ. It passes over one filled level for every 20 anions, and up to as many empty ones that are spread over fewer than ten atoms. The optical permittivity is from r²SCAN in VASP.", "check_against_measurements": {"summary": "Barriers for holes were compared with 18 photoemission values from three groups, mostly of simple oxides on GaN. A change of insulator within one group's values was 0.63 eV off, against 1.03 eV for predicting no change, but among the metal oxides alone it was hardly better than predicting no change. Barriers for electrons failed the same check (1.6 eV off, no better than no change), and oxynitrides, the interface's own dipole and the other properties are unchecked.", "properties": {"barrier for holes": {"bar": "missed, with an error in a change of 0.63 eV, where 0.5 was allowed and predicting no change gives 1.03", "least_change_taken_as_resolved": "0.65 eV"}}, "failed": {"barrier for electrons": "an error in a change of 1.63 eV, against a bar of 0.50 and 1.60 for predicting no change"}}, "known_limit": "Against 12 measured cases on GaN and SiC, ten of this method's conduction edges were within about 0.8 eV, as often high as low. MgO's was about 3 eV too low, and that of an oxide of Al and Ti 1.5 eV too high. So a change in the barrier for electrons between insulators was no better than predicting none.", "caveats": ["By our own rule, a cell is partly crystallised if its cations' strongest Bragg peak is over half a perfect crystal's. Glassy ones have 0.15 to 0.4 of it, and some lie between.", "The hybrid's gaps of these glasses can miss those of real films by about 2 eV either way. Silica's is 9.9 eV against a measured 8.9 (Afanas'ev and Stesmans, 2000), and MgO's barriers on GaN are 2.3 eV for holes and 0.1 for electrons, against a measured 1.2 and 2.8 (Supardan and colleagues, 2019)."], "quench_ps": 15.6, "partly_crystallised": false, "density_g_cm3": 6.99, "optical_permittivity_zz": 4.031, "gap_ev": {"r2scan": 2.603, "hse06": 3.807, "dielectric_dependent_pbe0": 4.523, "dielectric_dependent_pbe0_with_vibrations": 4.296}, "cations": {"Hf": {"anions_around": 6.062, "median_bond_angstrom": 2.101}, "Zn": {"anions_around": 4.135, "median_bond_angstrom": 1.99}}, "largest_force_left_ev_angstrom": 0.019, "structure_from_learned_potential": {"lattice_angstrom": [[11.474, 0.0, 0.0], [0.0, 11.474, 0.0], [0.0, 0.0, 11.474]], "sites_fractional": [["O", 0.0621, 0.1998, 0.9849], ["O", 0.7699, 0.89, 0.1342], ["O", 0.6478, 0.6953, 0.0054], ["O", 0.3389, 0.4714, 0.6864], ["Hf", 0.6655, 0.225, 0.6018], ["O", 0.2557, 0.8966, 0.0342], ["Zn", 0.3149, 0.8531, 0.5558], ["O", 0.7452, 0.8902, 0.5126], ["Hf", 0.4341, 0.4256, 0.2247], ["O", 0.2632, 0.4076, 0.9924], ["O", 0.4698, 0.9086, 0.5845], ["O", 0.3266, 0.0606, 0.4102], ["Zn", 0.8031, 0.7584, 0.6076], ["O", 0.9376, 0.4623, 0.8944], ["Hf", 0.017, 0.2266, 0.1631], ["O", 0.2498, 0.3089, 0.5146], ["Hf", 0.7604, 0.0546, 0.0447], ["Hf", 0.376, 0.286, 0.9525], ["Hf", 0.239, 0.8399, 0.8587], ["Hf", 0.639, 0.5186, 0.4123], ["Zn", 0.9165, 0.9473, 0.2399], ["Zn", 0.7609, 0.1375, 0.3516], ["Zn", 0.8886, 0.3619, 0.3594], ["Zn", 0.8258, 0.7588, 0.048], ["O", 0.8635, 0.3266, 0.1934], ["Zn", 0.7046, 0.6948, 0.8413], ["Zn", 0.5972, 0.9709, 0.4945], ["O", 0.5643, 0.8903, 0.3356], ["Hf", 0.9838, 0.6173, 0.8123], ["O", 0.8949, 0.0429, 0.3714], ["O", 0.0574, 0.3947, 0.0834], ["Zn", 0.5395, 0.7387, 0.6369], ["O", 0.8198, 0.515, 0.3931], ["O", 0.054, 0.2948, 0.3253], ["Zn", 0.2913, 0.1454, 0.2632], ["O", 0.2297, 0.2721, 0.8131], ["Zn", 0.4795, 0.4876, 0.773], ["Hf", 0.661, 0.5643, 0.1259], ["O", 0.4178, 0.0374, 0.1912], ["O", 0.4659, 0.3267, 0.8132], ["O", 0.3474, 0.6855, 0.8746], ["O", 0.9987, 0.2605, 0.7784], ["Zn", 0.1478, 0.5088, 0.173], ["Zn", 0.193, 0.0691, 0.5117], ["O", 0.6817, 0.6719, 0.272], ["O", 0.853, 0.6118, 0.1361], ["O", 0.3326, 0.1229, 0.9815], ["O", 0.2645, 0.4358, 0.2735], ["O", 0.4842, 0.3037, 0.0877], ["O", 0.8402, 0.6038, 0.6889], ["O", 0.0603, 0.644, 0.6527], ["Hf", 0.4209, 0.9748, 0.0266], ["Zn", 0.3488, 0.6392, 0.4132], ["O", 0.0084, 0.4031, 0.5384], ["O", 0.3856, 0.6887, 0.5756], ["O", 0.5944, 0.0054, 0.988], ["O", 0.7705, 0.3361, 0.7109], ["Zn", 0.4395, 0.0431, 0.687], ["O", 0.631, 0.4053, 0.5407], ["Zn", 0.474, 0.6831, 0.9865], ["Zn", 0.2957, 0.7643, 0.1468], ["Zn", 0.7097, 0.3054, 0.1241], ["Zn", 0.9293, 0.1478, 0.8879], ["O", 0.6196, 0.1316, 0.4499], ["Zn", 0.1424, 0.1219, 0.7503], ["Zn", 0.1702, 0.0613, 0.0165], ["Hf", 0.2405, 0.6132, 0.6578], ["O", 0.6459, 0.6591, 0.5211], ["O", 0.8179, 0.1166, 0.6383], ["O", 0.1578, 0.8933, 0.488], ["O", 0.8125, 0.2625, 0.4759], ["O", 0.5962, 0.5938, 0.757], ["O", 0.4621, 0.8128, 0.1009], ["O", 0.0465, 0.543, 0.3107], ["Zn", 0.9423, 0.5579, 0.5491], ["O", 0.9161, 0.0801, 0.1298], ["Zn", 0.6122, 0.8324, 0.1811], ["Zn", 0.7089, 0.496, 0.6664], ["Zn", 0.4463, 0.1806, 0.4465], ["Zn", 0.4017, 0.9259, 0.3282], ["O", 0.2052, 0.64, 0.0961], ["O", 0.4822, 0.235, 0.5991], ["O", 0.9245, 0.7136, 0.4716], ["Hf", 0.0989, 0.3623, 0.9043], ["Zn", 0.051, 0.8029, 0.5842], ["O", 0.4226, 0.2599, 0.3018], ["Hf", 0.9387, 0.2528, 0.6102], ["O", 0.3006, 0.7826, 0.3177], ["O", 0.4671, 0.5351, 0.3622], ["Hf", 0.9151, 0.6474, 0.3063], ["O", 0.1243, 0.9895, 0.8543], ["O", 0.2242, 0.797, 0.691], ["O", 0.7244, 0.4411, 0.0155], ["Hf", 0.1528, 0.412, 0.4161], ["Zn", 0.9004, 0.4615, 0.0737], ["O", 0.6255, 0.4284, 0.2473], ["Zn", 0.675, 0.7804, 0.4038], ["O", 0.6863, 0.145, 0.1898], ["O", 0.8493, 0.9959, 0.8897], ["Zn", 0.1358, 0.8224, 0.3382], ["O", 0.9974, 0.8013, 0.2534], ["O", 0.8648, 0.7283, 0.8911], ["Zn", 0.5759, 0.9433, 0.8287], ["O", 0.4038, 0.9295, 0.8461], ["Zn", 0.9748, 0.8847, 0.8382], ["O", 0.1563, 0.1186, 0.1815], ["Zn", 0.786, 0.3589, 0.8755], ["O", 0.6637, 0.8291, 0.7431], ["Zn", 0.523, 0.1692, 0.1964], ["O", 0.0556, 0.1272, 0.5857], ["O", 0.4837, 0.5507, 0.1024], ["Zn", 0.2457, 0.5752, 0.9513], ["Hf", 0.3325, 0.2935, 0.6657], ["O", 0.2895, 0.1087, 0.66], ["O", 0.0857, 0.7508, 0.8773], ["O", 0.7833, 0.2127, 0.9657], ["Zn", 0.8918, 0.9937, 0.5285], ["O", 0.9249, 0.8832, 0.6694], ["O", 0.1436, 0.5227, 0.8196], ["O", 0.2098, 0.5671, 0.492], ["O", 0.6079, 0.0793, 0.7145], ["Zn", 0.7671, 0.9823, 0.7299]]}, "structure_after_r2scan": {"lattice_angstrom": [[11.457, -0.131, -0.239], [-0.131, 11.429, -0.063], [-0.239, -0.063, 11.58]], "sites_fractional": [["O", 0.0538, 0.1983, 0.978], ["O", 0.7732, 0.89, 0.1295], ["O", 0.6461, 0.6957, 0.0068], ["O", 0.3374, 0.47, 0.692], ["Hf", 0.6704, 0.2256, 0.6033], ["O", 0.2548, 0.8953, 0.0355], ["Zn", 0.3145, 0.8504, 0.5607], ["O", 0.7366, 0.8892, 0.5283], ["Hf", 0.4305, 0.4315, 0.2221], ["O", 0.263, 0.4037, 0.9937], ["O", 0.4686, 0.9136, 0.5736], ["O", 0.3274, 0.0662, 0.4064], ["Zn", 0.809, 0.7485, 0.5994], ["O", 0.9333, 0.4628, 0.8964], ["Hf", 0.017, 0.23, 0.1575], ["O", 0.2567, 0.3086, 0.5125], ["Hf", 0.763, 0.0574, 0.0418], ["Hf", 0.3741, 0.285, 0.9537], ["Hf", 0.2379, 0.8381, 0.8606], ["Hf", 0.6447, 0.5177, 0.411], ["Zn", 0.9151, 0.9464, 0.2434], ["Zn", 0.7579, 0.1357, 0.3529], ["Zn", 0.8931, 0.3597, 0.3581], ["Zn", 0.8289, 0.7587, 0.0447], ["O", 0.8668, 0.3328, 0.1913], ["Zn", 0.6993, 0.6987, 0.8446], ["Zn", 0.5964, 0.9744, 0.4875], ["O", 0.5676, 0.8882, 0.331], ["Hf", 0.9809, 0.6133, 0.809], ["O", 0.883, 0.0313, 0.378], ["O", 0.059, 0.396, 0.0803], ["Zn", 0.5437, 0.7405, 0.6377], ["O", 0.826, 0.5118, 0.4008], ["O", 0.0568, 0.2894, 0.3236], ["Zn", 0.2936, 0.1473, 0.2589], ["O", 0.2245, 0.2691, 0.8087], ["Zn", 0.4832, 0.4842, 0.7793], ["Hf", 0.6627, 0.566, 0.1257], ["O", 0.4198, 0.0401, 0.1944], ["O", 0.4631, 0.3239, 0.8179], ["O", 0.3416, 0.6826, 0.8749], ["O", 0.9888, 0.2683, 0.7706], ["Zn", 0.1425, 0.5162, 0.1784], ["Zn", 0.199, 0.0653, 0.5078], ["O", 0.7028, 0.6706, 0.2777], ["O", 0.8539, 0.6124, 0.1332], ["O", 0.3284, 0.1221, 0.982], ["O", 0.264, 0.4395, 0.2749], ["O", 0.4837, 0.3051, 0.0905], ["O", 0.8432, 0.5971, 0.6808], ["O", 0.0617, 0.6382, 0.6515], ["Hf", 0.4192, 0.9776, 0.0302], ["Zn", 0.3535, 0.6387, 0.4194], ["O", 0.0182, 0.3983, 0.5347], ["O", 0.3872, 0.6894, 0.5836], ["O", 0.5927, 0.0078, 0.9929], ["O", 0.7421, 0.3394, 0.7232], ["Zn", 0.4495, 0.0525, 0.6705], ["O", 0.6337, 0.4006, 0.5303], ["Zn", 0.471, 0.6858, 0.9883], ["Zn", 0.2988, 0.7674, 0.1502], ["Zn", 0.7072, 0.3085, 0.1295], ["Zn", 0.918, 0.151, 0.8705], ["O", 0.6149, 0.1352, 0.4461], ["Zn", 0.1528, 0.1116, 0.7504], ["Zn", 0.1644, 0.0614, 0.0131], ["Hf", 0.2411, 0.6115, 0.662], ["O", 0.6483, 0.6593, 0.5219], ["O", 0.8225, 0.1182, 0.6409], ["O", 0.16, 0.8906, 0.4886], ["O", 0.8178, 0.2608, 0.4758], ["O", 0.5976, 0.5922, 0.7543], ["O", 0.4631, 0.8152, 0.1017], ["O", 0.0425, 0.5427, 0.3116], ["Zn", 0.9444, 0.5521, 0.5437], ["O", 0.9161, 0.0812, 0.137], ["Zn", 0.6172, 0.8439, 0.1774], ["Zn", 0.7036, 0.4957, 0.6646], ["Zn", 0.4442, 0.1959, 0.447], ["Zn", 0.4042, 0.9304, 0.3316], ["O", 0.2077, 0.6396, 0.0974], ["O", 0.4847, 0.2353, 0.6044], ["O", 0.9247, 0.7184, 0.4703], ["Hf", 0.0942, 0.36, 0.9023], ["Zn", 0.0553, 0.8017, 0.5877], ["O", 0.4246, 0.2672, 0.3004], ["Hf", 0.9527, 0.2438, 0.6008], ["O", 0.3033, 0.7833, 0.3208], ["O", 0.4717, 0.5431, 0.3581], ["Hf", 0.9102, 0.6492, 0.3066], ["O", 0.1234, 0.9866, 0.8536], ["O", 0.2231, 0.797, 0.6919], ["O", 0.7174, 0.441, 0.0188], ["Hf", 0.157, 0.4111, 0.4146], ["Zn", 0.9019, 0.4633, 0.0715], ["O", 0.6258, 0.4323, 0.2468], ["Zn", 0.6722, 0.7799, 0.4048], ["O", 0.6881, 0.1466, 0.1885], ["O", 0.8457, 0.9948, 0.8875], ["Zn", 0.1396, 0.8185, 0.3393], ["O", 0.9973, 0.8006, 0.2547], ["O", 0.863, 0.7242, 0.889], ["Zn", 0.5679, 0.9498, 0.8322], ["O", 0.3998, 0.9277, 0.8529], ["Zn", 0.9695, 0.8831, 0.8402], ["O", 0.1572, 0.1247, 0.1731], ["Zn", 0.7765, 0.361, 0.8816], ["O", 0.6511, 0.8319, 0.7516], ["Zn", 0.5263, 0.1745, 0.2032], ["O", 0.0652, 0.1196, 0.5855], ["O", 0.4831, 0.5531, 0.1018], ["Zn", 0.2444, 0.5716, 0.9553], ["Hf", 0.3337, 0.2914, 0.6689], ["O", 0.2943, 0.1058, 0.66], ["O", 0.0826, 0.7493, 0.8746], ["O", 0.7865, 0.213, 0.9659], ["Zn", 0.8894, 0.9855, 0.533], ["O", 0.9276, 0.8782, 0.6694], ["O", 0.1395, 0.5193, 0.8205], ["O", 0.2135, 0.567, 0.4939], ["O", 0.6135, 0.0797, 0.7157], ["Zn", 0.7591, 0.9738, 0.72]]}, "run_times": ["r²SCAN and HSE06 on the channel's crystal in our DFT code (8 atoms): 8 s on 16 vCPUs (Intel Xeon).", "melt, quench and vibrations of the glass with PET-MAD, 6 runs (122 atoms): 1,444 to 3,245 s each on 4 vCPUs (AMD EPYC, Intel Xeon).", "r²SCAN relaxation of the glass in our DFT code, 6 runs (122 atoms): 225 to 778 s each on 16 vCPUs (Intel Xeon).", "levels of the glass in our DFT code, once with HSE06 and twice with dielectric-dependent PBE0, 6 runs (122 atoms): 836 to 1,852 s each on 16 vCPUs (Intel Xeon).", "melt and quench of the insulator on the channel with PET-MAD, 10 runs (295 atoms): 1,008 to 1,310 s each on 16 vCPUs (AMD EPYC, Intel Xeon).", "r²SCAN relaxation of the stack in our DFT code, 10 runs (391 atoms): 294 to 875 s each on 16 vCPUs (Intel Xeon)."]}